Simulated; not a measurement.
{"property": "capture of carriers at a defect's level", "host": "Hf₀.₅Zr₀.₅O₂ in hafnia's polar orthorhombic form, with Hf and Zr in alternate (001) planes", "formula": "HfZrO4", "space_group": "Pc", "defect": "C on a site of O next to Mg on a site of Hf", "symbol": "C_O–Mg_Hf", "level": "(+3/+2)", "lies_on": "site 3 of O's 4 kinds (2 Hf and 2 Zr at a mean 2.19 Å in the crystal)", "method": "Every value is calculated by DFT, and not measured, in our plane-wave PAW DFT code. Each is under its method's name: the screened hybrid HSE06; DD-r²SCAN, which is r²SCAN with a share of 1/ε∞ = 0.205 of unscreened exact exchange; the middle-range hybrid HISS; or plain r²SCAN, whose gap is too narrow. The cell has 144 sites, on r²SCAN's lattice, with one mean-value k-point and smooth cutoffs centred on 510 eV (HSE06 and HISS) and 540 eV (DD-r²SCAN and r²SCAN). Each charge's start came from a search of many sites, shapes and spins in r²SCAN and HSE06, on an earlier build. HSE06 relaxed those starts. To find two states that a downhill path joins, one charge's structure is then given the other charge and relaxed. Each method relaxed both states at those spins, and followed each along the line through the minima, with closed shells kept unpolarised. Lower electronic states were searched for at both minima's structures, and not at the other points. The points take a looser SCF tolerance than the default, which moved a test's energy by under 0.2 meV. Where the carrier leaves its orbital on the defect, the difference of the two curves is extended as a straight line. Levels have Kumagai and Oba's correction (Phys. Rev. B 89, 195205), and count from that method's own band edges. The ions beyond the cell are added, as a second vibration that a point charge displaces, to the relaxation energies, Huang–Rhys factors, light, barriers and cross-sections. Cross-sections follow Alkauskas, Yan and Van de Walle (Phys. Rev. B 90, 075202), on each method's anharmonic curves. All take HSE06's electron–phonon coupling with the bands within 26 meV of the edge, uncorrected for the cell's charge, and a point charge's Sommerfeld factor at HSE06's harmonic mean mass. That analysis is by our own code. There is no spin–orbit coupling, dispersion term, vibrational entropy or narrowing of the gap by vibrations.", "lab_check": {"result": "This kind missed most of the marks that were set before it was compared with measurements. Only its levels passed. The figures are HSE06's, mostly for Si, Ge and GaN, and no gate oxide or silicon nitride was checked.", "levels": "Passed in HSE06 and DD-r²SCAN, and missed in the other two. 55 of 57 were found, and missed by 0.13 eV on average (10% of the gap), and by up to 0.67. DD-r²SCAN's missed by 0.13, HISS's by 0.18 and r²SCAN's by 0.28. Differences within a host missed by 0.14 eV, which is 90% of their mean size, though those over 0.2 eV had the right sign in 93% of pairs. The only three in oxides (Ga₂O₃ and ZnO) were all about 0.4 eV too shallow (34 to 71% of their depth). HSE06's gaps of GaN and AlN are 8% too narrow, and the other hybrids' 5 to 16% too wide. Oxides' gaps may be further off.", "relaxation_energies": "Missed. 20 were too large by 0.17 eV on average (53% of the measured mean), as an offset and not a factor, and the other hybrids' were larger still. In GaN about 0.07 eV of that comes from how the measured ones are defined. Changes within a host were good to 28%, and those over 0.1 eV had the right sign in 96% of pairs. Ten phonon energies were 37% too low, largely as they leave out the ions beyond the cell.", "light": "Missed. All 16 energies were too low, by 0.45 eV on average (17%; DD-r²SCAN's missed by 12% and HISS's by 11%) and by up to 1.3 in ZnO, though changes over 0.2 eV within a host all had the right sign. Ten widths in GaN were within 11% on average, but their order was unreliable.", "cross_sections": "Missed badly. 30 of 44 got a value. The 16 that release under three times their relaxation energy were off by a median factor of 10, and by up to 10⁵. The other 14 were off by a median factor of about 6,000, and by up to 10¹⁰ or more, nearly all too low, as were all 7 at attractive centres.", "barriers": "Missed. The cross-sections' own had a value for only 11, which missed by 0.02 eV on average, or as much as their size. Of the 16 classical barriers on the curves, 8 were under 0.1 eV, and the rest were 0.12 to 2.3 eV. So a high barrier or a small cross-section here doesn't show that the real capture is slow."}, "known_error": "A random sample, of 69 levels of 25 defects, was repeated in HSE06 in a cell about twice as large, at one k-point. In gaps over 2 eV the levels moved by 0.3% of the gap on average, the relaxation energies by 1.5% of their mean and the barriers by 5% of theirs. In narrower gaps those were 1.3%, 7% and 27%, the last mostly in a few cases. Cross-sections typically moved under twofold, but at worst by over 10⁵ (in Ge). By the later, fuller set of those repeats, about one in nine distances between the minima, and one in seven Huang–Rhys factors, moved by 10% or more. Searching 26 crossings in all coordinates changed their barriers by about 20% of their mean, and lowered 5 by over 0.1 eV. In a small cell, VASP's HSE06 repeated 172 sums of the two relaxation energies to 0.3% of their mean in the wider gaps, and to 0.5% in the narrower. In one more it ended in another electronic state, and was 55% higher. A barrier that rests on an extended curve is rough. Searching 61 defects again, with three times the random moves, found a lower state at 7 of their 183 stable charges (4%).", "definitions": "Q is the mass-weighted distance along the straight line from the higher charge's minimum (x = 0) to the lower's (x = 1). A charge's relaxation energy is its energy at the other's structure above its own minimum. Its phonon energy is from the cell's curvature along Q about that minimum, and its Huang–Rhys factor counts the phonons in its relaxation. A barrier on the curves is the least classical energy at which the two states meet, with the carrier at its band's edge. Tunnelling or a crossing off the line can make a real activation energy far lower, and a repulsive centre's field adds to it. Marcus's is (released − λ)²/4λ, for the mean relaxation energy λ, where the two are within twofold. A capture is inverted if it releases more than the final charge's relaxation energy. Light's energies are vertical ones, between the level and that band's edge. They're given where they lie in the gap and both charges keep the carrier on the defect, and don't show that it glows. A width is at half height, for a Gaussian. It takes one vibration along the line for all those in the cell, and so is narrower than they would give wherever soft and stiff ones both take part. A cross-section is for direct capture by many phonons alone, into one final structure, and is the coefficient over √(3kT/m), with the density-of-states mass. It leaves out capture through excited or hydrogen-like states, other vibrations, Auger capture and light, so a real one can be far larger. The carrier is taken to be in its band, though many oxides trap holes by themselves. A host's atom between the sites, with an empty site beside it, has sometimes just swung aside by about 1 Å, with its bonds whole. A small v is a vacancy.", "notes_with_values_in_HSE06_unless_they_name_another_method": ["In this host HSE06 traps a hole with no defect, about 0.35 eV from its band's edge. So a defect binds one only by as much as its level is deeper than that.", "Some of these results are doubtful; see the notes after them."], "band_gap_eV": {"HSE06": 5.62, "DD-r²SCAN": 6.33, "HISS": 6.49, "r²SCAN": 4.47}, "level_above_valence_band_eV": {"HSE06": 2.35, "DD-r²SCAN": 2.73, "HISS": 2.92, "r²SCAN": 1.55}, "distance_between_the_minima_u½Å": {"HSE06": 2.66, "DD-r²SCAN": 2.65, "HISS": 2.63, "r²SCAN": 2.72}, "longest_move_of_an_atom_Å": {"HSE06": 0.24, "DD-r²SCAN": 0.24, "HISS": 0.24, "r²SCAN": 0.23}, "part_of_each_relaxation_energy_from_ions_beyond_the_cell_eV": 0.29, "states": [{"charge": 3, "net_spin_μB": 1, "structure_in_HSE06": "One O lies between the sites, with 1 C at 1.32 Å, 1 Mg at 2.14 Å, 5 O at 2.25 to 2.89 Å and 1 Hf at 2.27 Å. One C lies between the sites, with 3 O at 1.32 to 1.38 Å, 1 Zr at 2.40 Å, 1 Mg at 2.50 Å and 1 Hf at 2.71 Å. One Mg lies 0.40 Å from a 7-fold site of Hf, with 6 O at 1.99 to 2.14 Å and 1 C at 2.50 Å. A 4-fold site of O is empty, 1.26 Å from the O, 2.44 Å from the C and 2.31 Å from the Mg. A 4-fold site of O is empty, 1.39 Å from the O, 1.56 Å from the C and 2.60 Å from the Mg. The two empty sites are 2.53 Å apart. Of the host's other atoms, these have drawn together: Hf–O from 3.28 to 2.54 Å and Zr–O from 3.23 to 2.58 Å.", "relaxation_energy_eV": {"HSE06": 1.58, "DD-r²SCAN": 1.64, "HISS": 1.72, "r²SCAN": 1.47}, "phonon_energy_meV": {"HSE06": 38, "DD-r²SCAN": 39, "HISS": 40, "r²SCAN": 36}, "Huang_Rhys_factor": {"HSE06": 38.0, "DD-r²SCAN": 38.0, "HISS": 39.0, "r²SCAN": 36.0}}, {"charge": 2, "net_spin_μB": 0, "structure_in_HSE06": "One O lies between the sites, with 1 C at 1.39 Å, 1 Mg at 2.13 Å, 1 Hf at 2.23 Å, 4 O at 2.28 to 2.86 Å and 1 Zr at 2.71 Å. One C lies between the sites, with 3 O at 1.39 to 1.48 Å, 1 Zr at 2.24 Å, 1 Mg at 2.49 Å and 1 Hf at 2.76 Å. One Mg lies 0.35 Å from a 7-fold site of Hf, with 6 O at 2.01 to 2.13 Å and 1 C at 2.49 Å. A 4-fold site of O is empty, 1.10 Å from the O, 2.46 Å from the C and 2.26 Å from the Mg. A 4-fold site of O is empty, 1.62 Å from the O, 1.43 Å from the C and 2.58 Å from the Mg. The two empty sites are 2.53 Å apart. Of the host's other atoms, these have drawn together: Hf–O from 3.28 to 2.75 Å and Zr–O from 3.23 to 2.65 Å.", "relaxation_energy_eV": {"HSE06": 1.6, "DD-r²SCAN": 1.65, "HISS": 1.73, "r²SCAN": 1.52}, "phonon_energy_meV": {"HSE06": 42, "DD-r²SCAN": 43, "HISS": 45, "r²SCAN": 40}, "Huang_Rhys_factor": {"HSE06": 35.0, "DD-r²SCAN": 35.0, "HISS": 36.0, "r²SCAN": 34.0}}], "electron_capture": {"reaction": "C_O–Mg_Hf(+3) + e⁻ → C_O–Mg_Hf(+2)", "centre": "attractive", "energy_released_eV": {"HSE06": 3.27, "DD-r²SCAN": 3.6, "HISS": 3.58, "r²SCAN": 2.92}, "Marcus's_barrier_eV": {"HSE06": 0.44, "DD-r²SCAN": 0.58, "HISS": 0.5, "r²SCAN": 0.34}, "emitted_light_eV": {"HSE06": 1.67, "DD-r²SCAN": 1.94, "HISS": 1.85, "r²SCAN": 1.4}, "its_width_at_0_K_eV": {"HSE06": 0.61, "DD-r²SCAN": 0.62, "HISS": 0.64, "r²SCAN": 0.58}, "absorbed_light_that_frees_the_carrier_eV": {"HSE06": 4.85, "DD-r²SCAN": 5.24, "HISS": 5.29, "r²SCAN": 4.39}, "doubts_on_the_cross_section": "An attractive centre often captures much faster through its hydrogen-like states.", "direct_multiphonon_cross_section_at_300_K_cm²": {"HSE06": 3.5e-19, "DD-r²SCAN": 6.7e-21, "HISS": 7.4e-20, "r²SCAN": 6.2e-18}, "its_range_among_the_hybrids_in_decades": 1.7, "in_HSE06": {"coupling_eV_per_u½Å": 0.017, "coupling_taken_at": "C_O–Mg_Hf(+2)", "Sommerfeld_factor_at_300_K": 28.0, "coefficient_at_300_K_cm³_per_s": 3.1e-12, "cross_section_cm²": {"150 K": 7.8e-20, "450 K": 2.1e-18}, "its_activation_energy_near_300_K_eV": 0.1}}, "hole_capture": {"reaction": "C_O–Mg_Hf(+2) + h⁺ → C_O–Mg_Hf(+3)", "centre": "repulsive", "energy_released_eV": {"HSE06": 2.35, "DD-r²SCAN": 2.73, "HISS": 2.92, "r²SCAN": 1.55}, "barrier_rests_on_an_extended_curve_in": "DD-r²SCAN and r²SCAN", "barrier_on_the_curves_eV": {"r²SCAN": 0.0}, "Marcus's_barrier_eV": {"HSE06": 0.09, "DD-r²SCAN": 0.18, "HISS": 0.21, "r²SCAN": 0.0}, "emitted_light_eV": {"HSE06": 0.77, "DD-r²SCAN": 1.09, "HISS": 1.2, "r²SCAN": 0.08}, "its_width_at_0_K_eV": {"DD-r²SCAN": 0.64, "HISS": 0.67}, "absorbed_light_that_frees_the_carrier_eV": {"HSE06": 3.95, "DD-r²SCAN": 4.39, "HISS": 4.65, "r²SCAN": 3.07}, "direct_multiphonon_cross_section_at_300_K_cm²": {"HSE06": 1e-19, "DD-r²SCAN": 8.5e-21, "HISS": 4.4e-21, "r²SCAN": 1.6e-18}, "its_range_among_the_hybrids_in_decades": 1.4, "in_HSE06": {"coupling_eV_per_u½Å": 0.013, "coupling_taken_at": "C_O–Mg_Hf(+3)", "Sommerfeld_factor_at_300_K": 0.00048, "coefficient_at_300_K_cm³_per_s": 7.5e-13, "cross_section_cm²": {"150 K": 5.7e-21, "450 K": 4.9e-19}, "its_activation_energy_near_300_K_eV": 0.1}}, "agreement_between_methods": {"the_level_lies": {"in the gap's lower half": "HSE06, DD-r²SCAN, HISS and r²SCAN"}, "the_lower_barrier_on_the_curves_is": {"the hole's": "HSE06, DD-r²SCAN, HISS and r²SCAN"}, "the_electron's_capture_is": {"inverted": "HSE06, DD-r²SCAN, HISS and r²SCAN"}, "the_hole's_capture_is": {"inverted": "HSE06, DD-r²SCAN, HISS and r²SCAN"}, "range_of_λ_among_the_hybrids_as_percent_of_its_mean": 8}, "atoms_in_HSE06": {"orbital_that_takes_the_carrier": "By Löwdin's projections at x = 0.5 and one k-point, which can make like atoms differ, it has 33% on C1 (mostly p), 20% on Zr2 (mostly d), 12% on O1 (mostly p), 10% on O2 (mostly p) and 7% on O3 (mostly p), and 1% on the half of the atoms that is furthest from the defect.", "bonds_and_near_distances_that_change_most_Å_from_+3_to_+2": ["Zr3–O1 3.010 → 2.707", "Hf1–O10 2.544 → 2.747", "Zr2–C1 2.402 → 2.237", "Hf2–O2 2.380 → 2.276", "O3–C1 1.383 → 1.483", "Hf3–O3 2.389 → 2.296"], "columns": "atom | place at x = 0, in Å from the defect's middle | move to x = 1, in Å | moments at x = 0 and 1, in μB | Bader charges likewise", "nearest_atoms": ["O1 | -0.42 0.20 0.17 | -0.06 -0.06 0.22 | 0.15 0.00 | -1.33 -1.35", "C1 | -0.72 -0.85 -0.57 | -0.03 0.12 -0.09 | 0.34 0.00 | 1.67 1.05", "Mg1 | 1.62 -0.45 0.23 | -0.07 -0.03 0.02 | 0.01 0.00 | 1.76 1.76", "O2 | 0.20 -1.81 -0.62 | -0.05 -0.01 0.02 | 0.12 0.00 | -1.32 -1.32", "O3 | -1.99 -1.38 -0.55 | -0.08 0.00 0.03 | 0.10 0.00 | -1.28 -1.26", "O4 | 3.02 -1.52 -0.69 | -0.02 0.00 0.01 | 0.00 0.00 | -1.41 -1.41", "O5 | 1.80 -1.45 1.98 | -0.01 -0.01 0.04 | 0.00 0.00 | -1.39 -1.39", "O6 | 2.46 0.97 1.44 | -0.01 -0.01 0.00 | 0.00 0.00 | -1.43 -1.43", "O7 | 2.27 0.91 -1.19 | -0.01 -0.01 0.01 | 0.00 0.00 | -1.43 -1.43", "Hf1 | -1.59 2.15 0.28 | 0.04 -0.06 -0.03 | 0.01 0.00 | 2.77 2.77", "O8 | -0.30 0.60 3.66 | 0.00 -0.01 0.01 | 0.00 0.00 | -1.41 -1.41", "Zr1 | 1.00 1.99 -2.42 | 0.00 -0.02 -0.02 | 0.01 0.00 | 2.72 2.71", "Zr2 | -1.83 -0.46 -2.67 | 0.05 0.00 0.04 | 0.18 0.00 | 2.61 2.59", "O9 | -0.14 0.55 -3.54 | 0.01 0.01 -0.05 | 0.01 0.00 | -1.40 -1.40", "Zr3 | -1.79 -0.57 2.74 | 0.01 0.03 -0.07 | 0.01 0.00 | 2.74 2.74", "Hf2 | -1.41 -3.35 0.20 | 0.01 0.07 -0.02 | 0.01 0.00 | 2.76 2.77", "Hf3 | -4.05 -0.38 0.14 | 0.01 0.00 -0.02 | 0.00 0.00 | 2.78 2.78", "O10 | -3.28 3.42 1.68 | -0.07 0.07 0.08 | 0.00 0.00 | -1.39 -1.38"]}, "curves_in_HSE06": {"columns": "x | Q in u½Å | the cell's energy in eV above its own minimum, of C_O–Mg_Hf(+3) | of C_O–Mg_Hf(+2). Brackets mark a point that the curve leaves out, as one charge's electrons are changing their state there or before it, and a dash one that wasn't obtained.", "points": ["-1.61 | -4.29 | 2.561 | (5.611)", "-1.14 | -3.04 | 1.374 | (4.393)", "-0.72 | -1.92 | 0.581 | 3.242", "-0.33 | -0.89 | 0.130 | 2.168", "0.00 | 0.00 | 0.000 | 1.316", "0.25 | 0.67 | 0.077 | 0.777", "0.50 | 1.33 | 0.316 | 0.359", "0.75 | 2.00 | 0.722 | 0.093", "1.00 | 2.66 | 1.294 | 0.000", "1.31 | 3.48 | 2.208 | 0.149", "1.62 | 4.31 | (3.213) | 0.604", "1.94 | 5.16 | – | 1.399", "2.28 | 6.06 | – | 2.595"]}, "host_crystal": {"primitive_cell_Å": ["0.0000 5.0511 0.0000", "-0.0077 0.0000 5.0781", "5.2654 0.0000 -0.0080"], "supercell_matrix": [[-2, 1, -1], [1, -2, -1], [-1, -2, 1]], "nearest_image_Å": 12.5, "means_over_directions_in_r²SCAN": {"optical_permittivity": 4.88, "static_permittivity": 23.6, "mean_longitudinal_optical_phonon_meV": 83}, "masses_of_one_band_and_valley_in_HSE06": {"electron": {"density_of_states": 1.8, "harmonic_mean": 1.8}, "hole": {"density_of_states": 2.5, "harmonic_mean": 1.7}}}, "notes_on_the_results": {"notes_with_values_in_HSE06_unless_they_name_another_method": ["In C_O–Mg_Hf(+3), C has left its site.", "C_O–Mg_Hf(+3) is never the lowest charge (a negative U), by at least 0.68 eV: +4 and +2 are equal at 2.44 eV from the valence band's edge, though their lowest states and its own aren't all on one kind of site.", "This C_O–Mg_Hf(+2) lies 0.59 eV above the lowest that was found at that charge, which lies on site 2 of O's 4 kinds (2 Hf and 1 Zr at a mean 2.11 Å in the crystal). The level between the two charges' lowest states, which needs a change of site, is at 1.76 eV from the valence band's edge.", "In C_O–Mg_Hf(+2), C has left its site."]}, "run_times": ["HSE06 relaxation and search for lower electronic states in our DFT code, 4 runs (144 atoms): 29 to 45 s each on one H100.", "HSE06 in our DFT code: both charges' relaxations, the points of both curves, and the searches for lower electronic states (144 atoms): 203 s on one H100.", "HSE06 relaxation of the perfect supercell, and band edges in the primitive cell, in our DFT code (144 atoms): 24 s on one H200.", "HSE06 electron–phonon couplings with the band edges in our DFT code (144 atoms): 143 s on one H100.", "DD-r²SCAN in our DFT code: both charges' relaxations, the points of both curves, and the searches for lower electronic states (144 atoms): 259 s on one H100.", "DD-r²SCAN relaxation of the perfect supercell, and band edges in the primitive cell, in our DFT code (144 atoms): 24 s on one H200.", "HISS in our DFT code: both charges' relaxations, the points of both curves, and the searches for lower electronic states (144 atoms): 274 s on one H100.", "HISS relaxation of the perfect supercell, and band edges in the primitive cell, in our DFT code (144 atoms): 34 s on one H200.", "r²SCAN in our DFT code: both charges' relaxations, the points of both curves, and the searches for lower electronic states (144 atoms): 1,024 s on 32 vCPUs (Intel Xeon 6975P-C).", "r²SCAN relaxation of the perfect supercell, and band edges in the primitive cell, in our DFT code (144 atoms): 17 s on 32 vCPUs (AMD EPYC)."]}